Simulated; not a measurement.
{"formula": "MoF3", "space_group": "R-3c", "property": "band gap", "method": {"name": "HSE06, without phonons or spin–orbit coupling", "program": "dft", "known_error": "In our one test on a magnet of a 4d or 5d metal HSE06's gap was about 2 eV wider than the measured one, and in 44 magnetic insulators of 3d metals it missed by 0.7 eV on average."}, "notes": ["HSE06's band edges were sought on its k-mesh, at points where the ground state's bands lie at or near their edges, and where its own levels pointed to a narrower gap. So a place that symmetry doesn't fix is usually taken from those bands, and is only rough.", "Excitations within a partly filled d shell can absorb light far below this gap.", "An atomic sphere holds only a third to three quarters of a 4d or 5d ion's spin.", "Coordinates of k are in the reciprocal axes of the conventional cell.", "The remaining notes are on the crystal's structure and ground state.", "The gap in r²SCAN+U may be too narrow, but a U on Mo or W can also open a gap in a crystal that is really a metal.", "r²SCAN+U can choose the wrong magnetic order, or give one to a crystal that really has none."], "values": {"band_gap_eV": 4.03, "gap_type": "indirect", "valence_top_at": "zone-boundary point k = (0, 0, 1.5)", "conduction_bottom_at": "zone-boundary point k = (0, 0.5, 1)", "least_direct_gap_eV": 4.11, "least_direct_gap_at": "near k = (0, 0.37, 0.75)", "sizes_of_the_largest_moments_within_atomic_spheres_μB": {"Mo": 1.75}}, "measured": ["Measured: ordered moment 3 μB (distorted ReO3 type, for Mo).", "Measured: ordered moment 3 μB (rhombohedral VF3 type, for Mo, approximate, neutron diffraction)."], "structure": {"cell": {"a": 5.188, "c": 14.615}, "sites": [["Mo", "6b", 0, 0, 0], ["F", "18e", 0.3594, 0, 0.25]], "relaxed_in": "r²SCAN+U (U = 2.7 eV on Mo)", "starting_structure": "a measured one from the Crystallography Open Database"}, "ground_state": {"method": "r²SCAN+U", "program": "dft", "energy_above_hull_meV_per_atom": 0, "band_gap_eV": 4.34, "magnetic_order": "antiferromagnetic"}, "run_times": {"this_property": ["HSE06 single point with band energies (8 atoms, 4×4×4 k-mesh, bands at 1 k-point, spin-polarised): 26 s on 16 vCPUs (AMD EPYC).", "PBEsol+U single point (8 atoms, 25 k-points, spin-polarised): 1 s on 4 vCPUs (AMD EPYC).", "HSE06 single point (8 atoms, 4×4×4 k-mesh, spin-polarised): 14 s on 16 vCPUs (AMD EPYC).", "Together these used 11 vCPU-minutes."]}}